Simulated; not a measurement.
{"series": "Knocking atoms off bare Ge(100), with buckled dimers (p(2×2)), then modified (added Cl: 16 in the cell, or 12.5 per nm²), along the normal", "what_changes": "the kicked atoms", "about": "These values are gathered from the members' own records, and the series may have further members that aren't given here. A pair of members is compared in the methods that have both. The methods disagree on it if two put it in opposite orders, each by more than any stated margin, and it's otherwise too close to tell if one is within that margin. Signs are counted likewise. A percentage is null where the mean size is within the margin. Agreement between methods doesn't show that they're right.", "quantities": [{"quantity": "the least kick that takes it off, in eV", "methods_and_checks": ["Molecular dynamics in r²SCAN in VASP, on few k-points, with each threshold found to within 3%. Where surfaces are compared, each has one site, chosen for its few bonds to the host, and beside a foreign atom if any is. It needn't be the easiest site. A group's atoms all get the same velocity, and the threshold for a recoil of just one of them could be quite different. A sample was searched again in other functionals. Three thresholds in r²SCAN were checked against electron-beam damage. A threshold's largest part is the energy to free an atom, which was checked by 24 elements' cohesive energies, without zero-point or spin–orbit terms. In r²SCAN those are a mean of 0.36 eV (6%) off, and the differences between elements 0.51 eV (25%), of which 94% have the right sign. The three thresholds meet the marks that were set beforehand, but those differences miss theirs, of 20%, so a comparison between elemental solids is rough."], "members": [{"member": "Cl from atom 82, with 1 bond to Ge", "r²SCAN": 4.55}, {"member": "GeCl₂ from atom 72, with 2 bonds to Ge", "note": "Its own record lists doubts.", "r²SCAN": 3.22}]}, {"quantity": "the frozen removal energy, in eV", "methods_and_checks": ["In VASP, on few k-points. The energy to take the kicked atoms far away with every atom frozen, theirs and the slab's, as single points on the r²SCAN structure. The slab and the free atoms are each neutral, and each the lowest that a few starting spins led to. The other methods start from r²SCAN's electronic states, and only rVV10 has long-range dispersion. Nothing relaxes, so it's more than a desorption energy. It can't be measured."], "members": [{"member": "Cl from atom 82, with 1 bond to Ge", "r²SCAN": 3.56, "r²SCAN+rVV10": 3.67, "PBEsol": 3.79, "RPBE": 3.24, "HSE06": 3.54}, {"member": "GeCl₂ from atom 72, with 2 bonds to Ge", "note": "Its own record lists doubts.", "r²SCAN": 2.28, "r²SCAN+rVV10": 2.62, "PBEsol": 2.15, "RPBE": 1.3, "HSE06": 2.19}], "agreement": {"margin": 0.1, "all methods": {"on_each_member's_sign": {"agree": 2, "disagree": 0}, "on_each_pair's_order": {"agree": 1, "disagree": 0}}, "r²SCAN+rVV10 against r²SCAN": {"on_each_member's_sign": {"agree": 2, "disagree": 0}, "on_each_pair's_order": {"agree": 1, "disagree": 0}, "mean_difference": 0.225, "mean_absolute_difference_as_percent_of_the_mean_size": 7.7, "mean_absolute_difference_in_changes_between_members_as_percent_of_their_mean_size": 18.0}, "PBEsol against r²SCAN": {"on_each_member's_sign": {"agree": 2, "disagree": 0}, "on_each_pair's_order": {"agree": 1, "disagree": 0}, "mean_difference": 0.05, "mean_absolute_difference_as_percent_of_the_mean_size": 6.2, "mean_absolute_difference_in_changes_between_members_as_percent_of_their_mean_size": 28.1}, "RPBE against r²SCAN": {"on_each_member's_sign": {"agree": 2, "disagree": 0}, "on_each_pair's_order": {"agree": 1, "disagree": 0}, "mean_difference": -0.65, "mean_absolute_difference_as_percent_of_the_mean_size": 22.3, "mean_absolute_difference_in_changes_between_members_as_percent_of_their_mean_size": 51.6}, "HSE06 against r²SCAN": {"on_each_member's_sign": {"agree": 2, "disagree": 0}, "on_each_pair's_order": {"agree": 1, "disagree": 0}, "mean_difference": -0.055, "mean_absolute_difference_as_percent_of_the_mean_size": 1.9, "mean_absolute_difference_in_changes_between_members_as_percent_of_their_mean_size": 5.5}}}]}